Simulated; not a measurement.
{"series": "CHCHCHCHCCHCH* → CHCHCCHCHCHC* + H*, on the clean faces of conductors", "what_changes": "the face", "about": "These values are gathered from the members' own records, and the series may have further members that aren't given here. A pair of members is compared in the methods that have both. The methods disagree on it if two put it in opposite orders, each by more than any stated margin, and it's otherwise too close to tell if one is within that margin. Signs are counted likewise. A percentage is null where the mean size is within the margin. Agreement between methods doesn't show that they're right.", "quantities": [{"quantity": "the reaction's energy, in eV", "methods_and_checks": ["Plane-wave PAW DFT. rev-vdW-DF2 made the structures and vibrations, from starts that learned potentials proposed, and r²SCAN+rVV10, optB88-vdW and RPBE are single points on those structures. optB88-vdW is close kin to rev-vdW-DF2, so their agreement shows little, and RPBE has no dispersion, so it binds large fragments too weakly. A star marks what is adsorbed. Each fragment is alone in its cell on a clean face, where a film that grows is crowded and rough. Energies are electronic, with no zero-point energy unless they say so. Against 9 binding energies of H, O and small molecules on Ru, Rh and Ir, derived from measurements, the mean absolute error was 0.33 eV (29% of the mean size) in rev-vdW-DF2, 0.49 (43%) in r²SCAN+rVV10, 0.33 (29%) in optB88-vdW and 0.29 (25%) in RPBE. In rev-vdW-DF2, all of them were too strong. RPBE's error is mostly that of NH₃ and two alkanes, which it binds too weakly or not at all. In rev-vdW-DF2, 7 differences between them of over 0.2 eV (0.61 on average) were 25% off, and 100% had the right sign. So rev-vdW-DF2 missed our pass mark (0.2 eV and 25%, with differences under 50% off and 85% right in sign). Trends between faces are barely tested. No measured case had a halogen, a precursor or a large ligand, or was on Mo or a compound."], "members": [{"member": "NiSi(010)", "note": "CHCHCCHCHCHC* moves an atom of the slab by 1.06 Å, so it doesn't simply lie on the face as that was cut.", "rev-vdW-DF2": -0.76, "r²SCAN+rVV10": -0.82, "optB88-vdW": -0.64, "RPBE": -0.43}, {"member": "Rh(100)", "rev-vdW-DF2": -0.17, "r²SCAN+rVV10": -0.25, "optB88-vdW": -0.06, "RPBE": -0.08}], "agreement": {"margin": 0.05, "all methods but RPBE": {"on_each_member's_sign": {"agree": 2, "disagree": 0}, "on_each_pair's_order": {"agree": 1, "disagree": 0}}, "all methods": {"on_each_member's_sign": {"agree": 2, "disagree": 0}, "on_each_pair's_order": {"agree": 1, "disagree": 0}}, "r²SCAN+rVV10 against rev-vdW-DF2": {"on_each_member's_sign": {"agree": 2, "disagree": 0}, "on_each_pair's_order": {"agree": 1, "disagree": 0}, "mean_difference": -0.07, "mean_absolute_difference_as_percent_of_the_mean_size": 15.1, "mean_absolute_difference_in_changes_between_members_as_percent_of_their_mean_size": 3.4}, "optB88-vdW against rev-vdW-DF2": {"on_each_member's_sign": {"agree": 2, "disagree": 0}, "on_each_pair's_order": {"agree": 1, "disagree": 0}, "mean_difference": 0.115, "mean_absolute_difference_as_percent_of_the_mean_size": 24.7, "mean_absolute_difference_in_changes_between_members_as_percent_of_their_mean_size": 1.7}, "RPBE against rev-vdW-DF2": {"on_each_member's_sign": {"agree": 2, "disagree": 0}, "on_each_pair's_order": {"agree": 1, "disagree": 0}, "mean_difference": 0.21, "mean_absolute_difference_as_percent_of_the_mean_size": 45.2, "mean_absolute_difference_in_changes_between_members_as_percent_of_their_mean_size": 40.7}}}, {"quantity": "the barrier, as the rise from the reactants to the highest of them, the top and the products, in eV", "methods_and_checks": ["Plane-wave PAW DFT. rev-vdW-DF2 made the structures and vibrations, from starts that learned potentials proposed, and r²SCAN+rVV10, optB88-vdW and RPBE are single points on those structures. optB88-vdW is close kin to rev-vdW-DF2, so their agreement shows little, and RPBE has no dispersion, so it binds large fragments too weakly. A star marks what is adsorbed. Each fragment is alone in its cell on a clean face, where a film that grows is crowded and rough. Energies are electronic, with no zero-point energy unless they say so. Against 15 barriers of small molecules on Ru, Rh, Ir and NiAl, derived from measurements (three are those of functionals that match molecular beams, one of them RPBE), the mean absolute error was 0.41 eV (46% of the mean size) in rev-vdW-DF2, 0.50 (55%) in r²SCAN+rVV10, 0.35 (39%) in optB88-vdW and 0.16 (18%) in RPBE. On average rev-vdW-DF2 put the 7 from the gas 0.56 eV (77%) too low, the 5 splittings on the surface 0.29 eV (31%) too low and the 3 recombinations 0.28 eV (22%) too high. In rev-vdW-DF2, 29 differences between them of over 0.2 eV (0.87 on average) were 58% off, and 86% had the right sign. So rev-vdW-DF2 missed our pass mark (0.2 eV and 25%, with differences under 50% off and 85% right in sign). RPBE met it. Trends between faces are barely tested. No measured case had a halogen, a precursor or a large ligand, or was on Mo or a silicide."], "members": [{"member": "NiSi(010)", "note": "CHCHCCHCHCHC* moves an atom of the slab by 1.06 Å, so it doesn't simply lie on the face as that was cut.", "rev-vdW-DF2": 0.96, "r²SCAN+rVV10": 1.18, "optB88-vdW": 1.08, "RPBE": 1.03}, {"member": "Rh(100)", "rev-vdW-DF2": 0.56, "r²SCAN+rVV10": 0.55, "optB88-vdW": 0.67, "RPBE": 0.64}], "agreement": {"margin": 0.05, "all methods but RPBE": {"on_each_member's_sign": {"agree": 2, "disagree": 0}, "on_each_pair's_order": {"agree": 1, "disagree": 0}}, "all methods": {"on_each_member's_sign": {"agree": 2, "disagree": 0}, "on_each_pair's_order": {"agree": 1, "disagree": 0}}, "r²SCAN+rVV10 against rev-vdW-DF2": {"on_each_member's_sign": {"agree": 2, "disagree": 0}, "on_each_pair's_order": {"agree": 1, "disagree": 0}, "mean_difference": 0.105, "mean_absolute_difference_as_percent_of_the_mean_size": 15.1, "mean_absolute_difference_in_changes_between_members_as_percent_of_their_mean_size": 57.5}, "optB88-vdW against rev-vdW-DF2": {"on_each_member's_sign": {"agree": 2, "disagree": 0}, "on_each_pair's_order": {"agree": 1, "disagree": 0}, "mean_difference": 0.115, "mean_absolute_difference_as_percent_of_the_mean_size": 15.1, "mean_absolute_difference_in_changes_between_members_as_percent_of_their_mean_size": 2.5}, "RPBE against rev-vdW-DF2": {"on_each_member's_sign": {"agree": 2, "disagree": 0}, "on_each_pair's_order": {"agree": 1, "disagree": 0}, "mean_difference": 0.075, "mean_absolute_difference_as_percent_of_the_mean_size": 9.9, "mean_absolute_difference_in_changes_between_members_as_percent_of_their_mean_size": 2.5}}}]}